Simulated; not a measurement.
{"formula": "Ba6As3O", "space_group": "Cmc2_1", "property": "phonon spectrum", "method": {"name": "harmonic phonons by finite displacements in r²SCAN+rVV10", "program": "The DFT code for the forces and phonopy 4.13 for the interpolation, with our own scripts for the force constants and sums", "known_error": "In our tests on crystals that r²SCAN makes magnetic metals, the highest optical frequency at Γ, without any longitudinal shift, was typically 4% from the measured one and at worst 19% (12 crystals), but it gave a stable ferromagnet (hcp Co) a large imaginary mode in two programs."}, "notes": ["The force constants are from frozen waves at 6 distinct wavevectors, on a superlattice that is at least 15 Å across. The softest waves were calculated again with more k-points.", "The electrons are smeared by 0.15 eV, which weakens any anomaly that comes from the Fermi surface.", "The sums over the modes are given whether or not the crystal survives to each temperature, and leave out anharmonicity, thermal expansion, the electrons' part and the spins' part.", "The k-points can move a metal's low modes far: in our tests a denser mesh raised one by half in one metal, and made a large imaginary one real in another.", "The spectrum is that of this magnetic state, and weak moments that the real metal lacks could hide an instability.", "An instability that the Fermi surface causes between the calculated wavevectors could be missed, as could a weak one to a uniform strain.", "The Debye temperature is that of a Debye spectrum with the same mean frequency, and can lie far from the usual one, which rests on the sound waves.", "The dispersion's lines are in the reciprocal axes of the conventional cell, and run from Γ up to the wave that doubles the primitive cell. A point with * is interpolated, which is least sure for the lowest branches, and can make a real mode imaginary.", "Wavevectors q are in the reciprocal axes of the conventional cell. After ≡ comes the shortest equivalent one.", "The remaining notes are on the crystal's structure and ground state.", "r²SCAN+rVV10 can give a metal moments that are too large, or that the real one lacks, and can choose the wrong order."], "caution": "Some of these results are doubtful; see the notes after them.", "values": {"has_imaginary_modes": false, "highest_frequency_cm-1": 313, "optical_frequencies_at_gamma_cm-1": [33, 42, 46, 47, 49, 50, 50, 50, 55, 58, 58, 58, 61, 62, 64, 65, 67, 68, 72, 75, 76, 79, 79, 82, 87, 87, 87, 94, 96, 98, 99, 100, 106, 108, 112, 113, 116, 117, 118, 120, 120, 121, 127, 134, 134, 134, 135, 136, 138, 147, 149, 257, 257, 267, 275, 309, 309], "frequencies_at_zone_boundary_cm-1": {"q = (1, 0, 0) ≡ (0, 1, 0)": [20, 26, 28, 30, 35, 36, 39, 40, 49, 50, 51, 55, 56, 58, 62, 63, 67, 70, 72, 72, 72, 73, 75, 75, 77, 77, 78, 80, 83, 85, 88, 91, 96, 100, 102, 108, 110, 112, 115, 115, 116, 119, 120, 123, 124, 125, 133, 133, 134, 136, 139, 139, 147, 149, 255, 259, 268, 279, 306, 309], "q = (1/2, 1/2, 0)": [24, 24, 27, 28, 39, 42, 44, 47, 48, 51, 52, 54, 57, 59, 59, 60, 62, 65, 66, 67, 70, 70, 72, 74, 74, 80, 82, 84, 85, 86, 91, 94, 95, 97, 105, 107, 109, 112, 114, 116, 116, 120, 120, 121, 124, 126, 129, 133, 134, 135, 138, 139, 147, 148, 255, 256, 267, 278, 308, 308], "q = (0, 0, 1/2)": [26, 26, 28, 28, 38, 38, 45, 45, 49, 49, 55, 55, 60, 60, 63, 63, 68, 68, 69, 69, 72, 72, 75, 75, 80, 80, 86, 86, 86, 86, 94, 94, 96, 96, 102, 102, 102, 102, 113, 113, 117, 117, 119, 119, 127, 127, 132, 132, 137, 137, 139, 139, 143, 143, 257, 257, 273, 273, 312, 312], "q = (1/2, 1/2, 1/2)": [30, 30, 40, 40, 42, 42, 45, 45, 49, 49, 53, 53, 58, 58, 61, 61, 66, 66, 67, 67, 70, 70, 76, 76, 80, 80, 82, 82, 86, 86, 91, 91, 95, 95, 99, 99, 106, 106, 114, 114, 115, 115, 123, 123, 127, 127, 133, 133, 138, 138, 140, 140, 143, 143, 256, 256, 273, 273, 312, 312], "q = (1, 0, 1/2)": [33, 33, 44, 44, 44, 44, 47, 47, 49, 49, 53, 53, 55, 55, 58, 58, 65, 65, 66, 66, 74, 74, 75, 75, 80, 80, 85, 85, 85, 85, 90, 90, 91, 91, 102, 102, 104, 104, 114, 114, 119, 119, 120, 120, 127, 127, 132, 132, 137, 137, 141, 141, 144, 144, 257, 257, 274, 274, 313, 313]}, "dispersion_cm-1": {"(ζ, 0, 0)": {"ζ = 0": [0, 0, 0, 33, 42, 46, 47, 49, 50, 50, 50, 55, 58, 58, 58, 61, 62, 64, 65, 67, 68, 72, 75, 76, 79, 79, 82, 87, 87, 87, 94, 96, 98, 99, 100, 106, 108, 112, 113, 116, 117, 118, 120, 120, 121, 127, 134, 134, 134, 135, 136, 138, 147, 149, 257, 257, 267, 275, 309, 309], "ζ = 1/2*": [16, 18, 31, 34, 39, 39, 42, 48, 48, 51, 52, 54, 57, 58, 61, 61, 64, 66, 66, 66, 72, 72, 72, 74, 75, 77, 80, 81, 85, 87, 87, 92, 98, 101, 105, 106, 110, 112, 114, 115, 117, 120, 121, 122, 125, 126, 128, 133, 134, 135, 138, 139, 148, 148, 255, 257, 268, 277, 307, 308], "ζ = 1": [20, 26, 28, 30, 35, 36, 39, 40, 49, 50, 51, 55, 56, 58, 62, 63, 67, 70, 72, 72, 72, 73, 75, 75, 77, 77, 78, 80, 83, 85, 88, 91, 96, 100, 102, 108, 110, 112, 115, 115, 116, 119, 120, 123, 124, 125, 133, 133, 134, 136, 139, 139, 147, 149, 255, 259, 268, 279, 306, 309]}, "(0, ζ, 0)": {"ζ = 0": [0, 0, 0, 33, 42, 46, 47, 49, 50, 50, 50, 55, 58, 58, 58, 61, 62, 64, 65, 67, 68, 72, 75, 76, 79, 79, 82, 87, 87, 87, 94, 96, 98, 99, 100, 106, 108, 112, 113, 116, 117, 118, 120, 120, 121, 127, 134, 134, 134, 135, 136, 138, 147, 149, 257, 257, 267, 275, 309, 309], "ζ = 1/2*": [10, 14, 31, 35, 36, 40, 40, 43, 45, 48, 50, 57, 58, 60, 62, 63, 64, 64, 69, 70, 70, 72, 73, 74, 79, 80, 82, 83, 85, 89, 90, 93, 94, 100, 104, 107, 109, 111, 113, 115, 117, 119, 120, 122, 123, 125, 132, 134, 134, 135, 138, 138, 146, 149, 256, 258, 267, 278, 307, 309], "ζ = 1": [20, 26, 28, 30, 35, 36, 39, 40, 49, 50, 51, 55, 56, 58, 62, 63, 67, 70, 72, 72, 72, 73, 75, 75, 77, 77, 78, 80, 83, 85, 88, 91, 96, 100, 102, 108, 110, 112, 115, 115, 116, 119, 120, 123, 124, 125, 133, 133, 134, 136, 139, 139, 147, 149, 255, 259, 268, 279, 306, 309]}, "(0, 0, ζ)": {"ζ = 0": [0, 0, 0, 33, 42, 46, 47, 49, 50, 50, 50, 55, 58, 58, 58, 61, 62, 64, 65, 67, 68, 72, 75, 76, 79, 79, 82, 87, 87, 87, 94, 96, 98, 99, 100, 106, 108, 112, 113, 116, 117, 118, 120, 120, 121, 127, 134, 134, 134, 135, 136, 138, 147, 149, 257, 257, 267, 275, 309, 309], "ζ = 1/4*": [14, 15, 30, 37, 41, 42, 45, 48, 48, 49, 50, 53, 55, 56, 58, 62, 65, 66, 67, 69, 70, 70, 77, 78, 78, 84, 84, 84, 90, 92, 94, 94, 95, 99, 99, 105, 105, 105, 113, 114, 117, 118, 118, 118, 124, 128, 133, 134, 135, 135, 138, 139, 145, 147, 257, 257, 269, 275, 311, 311], "ζ = 1/2": [26, 26, 28, 28, 38, 38, 45, 45, 49, 49, 55, 55, 60, 60, 63, 63, 68, 68, 69, 69, 72, 72, 75, 75, 80, 80, 86, 86, 86, 86, 94, 94, 96, 96, 102, 102, 102, 102, 113, 113, 117, 117, 119, 119, 127, 127, 132, 132, 137, 137, 139, 139, 143, 143, 257, 257, 273, 273, 312, 312]}}, "density_of_states": {"bin_width_cm-1": 20, "percent_of_modes": [1, 7, 16, 18, 15, 13, 16, 4, 0, 0, 0, 0, 3, 3, 0, 3]}, "mean_frequency_cm-1": 105, "mean_frequency_by_element_cm-1": {"Ba": 78, "As": 107, "O": 266}, "debye_temperature_of_the_mean_frequency_K": 202, "widest_gap_cm-1": 106, "branch_groups": [{"branches": 54, "range_cm-1": [0, 149], "kinetic_energy_percent": {"Ba": 66, "As": 33}}, {"branches": 2, "range_cm-1": [255, 259], "kinetic_energy_percent": {"O": 93}}, {"branches": 2, "range_cm-1": [267, 279], "kinetic_energy_percent": {"O": 93}}, {"branches": 2, "range_cm-1": [306, 313], "kinetic_energy_percent": {"O": 94}}], "zero_point_energy_meV_per_atom": 19.6, "vibrational_free_energy_meV_per_atom": {"50 K": 18, "100 K": 10, "200 K": -22, "298 K": -64, "600 K": -240, "1000 K": -532}, "vibrational_entropy_J_per_K_mol_atoms": {"50 K": 9.6, "100 K": 21.7, "200 K": 37.0, "298 K": 46.5, "600 K": 63.7, "1000 K": 76.4}, "isochoric_heat_capacity_J_per_K_mol_atoms": {"50 K": 13.9, "100 K": 20.3, "200 K": 23.4, "298 K": 24.2, "600 K": 24.8, "1000 K": 24.9}, "isochoric_specific_heat_at_298_K_J_per_g_K": 0.228, "mean_on_site_force_constant_N_per_m": {"Ba": 60, "As": 56, "O": 70}, "rms_displacement_along_one_axis_at_298_K_Å": {"Ba": 0.135, "As": 0.137, "O": 0.141}, "rms_displacement_along_one_axis_at_0_K_Å": {"Ba": 0.044, "As": 0.051, "O": 0.069}, "rms_displacement_by_axis_at_298_K_Å": {"Ba": {"a": 0.14, "b": 0.136, "c": 0.129}, "As": {"a": 0.142, "b": 0.136, "c": 0.133}, "O": {"a": 0.155, "b": 0.142, "c": 0.124}}}, "structure": {"cell": {"a": 12.676, "b": 15.778, "c": 7.624}, "sites": [["Ba", "4a", 0, 0.0394, 0], ["Ba", "4a", 0, 0.2118, 0.4726], ["Ba", "8b", 0.1502, 0.2598, 0.9932], ["Ba", "8b", 0.1534, 0.4836, 0.4587], ["As", "4a", 0, 0.3788, 0.7374], ["As", "8b", 0.1811, 0.1049, 0.69], ["O", "4a", 0, 0.1807, 0.1399]], "relaxed_in": "r²SCAN+rVV10", "starting_structure": "a calculated one from the Alexandria database"}, "ground_state": {"method": "r²SCAN+rVV10", "program": "dft", "energy_above_hull_meV_per_atom": 73, "magnetic_order": "ferromagnetic", "kind_of_order_is_decided_in_this_method": false}, "notes_on_the_results": {"notes": ["The zone's boundary is listed only where a wave doubles the cell. The softest mode there has 72% of its kinetic energy on Ba and 28% on As, and moves the atoms mostly along a. As moves furthest.", "It's calculated as a metal, without LO–TO splitting, so if the real crystal has a gap, the top of each band of modes may be too low.", "The forces are those of its calculated ferromagnetic order at 0 K.", "The remaining notes are on the crystal's structure and ground state.", "The magnetic order is undecided, since a rougher run with opposed spins, which are slight within the atomic spheres, ended near or below parallel spins and wasn't followed up."]}, "run_times": {"this_property": ["r²SCAN+rVV10 single point, 147 runs (spin-polarised): from 83 s (20 atoms, 64 k-points) to 8.4 min (40 atoms, 32 k-points) on 16 vCPUs, summing to 9.3 h.", "r²SCAN+rVV10 single point, 17 runs (40 atoms, 96 k-points, spin-polarised): 4.5 to 8.4 min each on 32 vCPUs (Intel Xeon), summing to 1.7 h.", "phonopy, phonon spectrum and thermal properties from given force constants (20 atoms): 2 s on 4 vCPUs (Intel Xeon).", "phonopy, phonon density of states from given force constants (20 atoms): 1 s on 4 vCPUs (Intel Xeon).", "phonopy, phonon dispersion from given force constants (20 atoms): 1 s on 4 vCPUs (Intel Xeon).", "Together these used 204 vCPU-hours."]}}